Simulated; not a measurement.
{"formula": "Zr2FeAs", "space_group": "P2_1/m", "property": "relaxed structure and formation energy", "method": {"name": "r²SCAN", "program": "dft", "known_error": "On magnetic metals in our tests, it missed measured formation enthalpies by 0.08 eV per atom and volumes by 2% on average. Its competing phases and elements may have used any of our builds. Put on one zero, their energies agreed within 0.13 meV per atom in nine of ten, but about one magnetic run in fifty ended in another state."}, "notes": ["A learned potential took the relaxation's first steps, and DFT finished it. No distortion of lower symmetry was looked for, except any that an order of spins or orbitals brings, so the crystal may be unstable against one.", "The hull is built from a list of measured and predicted phases of these elements, in the same method. Most of those were relaxed by a learned potential and then loosely by DFT, which in a few left the potential's cell as it was.", "In our tests the cohesive energies of 22 transition metals missed by 0.4 eV per atom on average, and a compound carries its elements' errors in proportion.", "The states at the Fermi level are averaged over about 0.1 eV.", "A label such as Zr1 counts that element's sites, in the structure's order.", "Our list of phases has no other structure of this formula, so none was compared.", "r²SCAN puts the magnetic metals Cr, Fe and Co too low in energy beside many of their compounds, so one that has been made can seem unstable, most of all where that element is among its competing phases. In our tests, the formation energies of CoSb, Co₂P, Zr₂Co, HfCo₂, FeGe, FeSi and Cr₃Si lay about 0.1 to 0.2 eV per atom above measured ones, but those of Pt's alloys with Cr or Fe (CrPt₃, FePt, FePt₃ and Fe₃Pt) lay about as far below.", "r²SCAN can give a metal moments that are too large, or that the real one lacks, and can choose the wrong order."], "values": {"formation_energy_eV_per_atom": -0.685, "energy_above_hull_meV_per_atom": 140, "cohesive_energy_eV_per_atom": 5.41, "band_gap_eV": 0.0, "states_at_fermi_level_per_eV_per_atom": 0.52, "unenhanced_sommerfeld_coefficient_mJ_per_K2_per_mol_of_atoms": 1.22, "density_g_per_cm3": 7.16, "volume_Å3_per_atom": 18.16, "magnetic_order": "antiferromagnetic", "kind_of_order_is_decided_in_this_method": true, "net_moment_μB_per_formula_unit": 0.0, "dimensions_of_bonding": 3, "is_polar": false, "nearest_neighbours_Å": {"Fe–As": 2.46, "Zr–Fe": 2.67}, "neighbours": {"Zr1": "3 Fe (2 at 2.67 and 1 at 3.01 Å), 4 As (2 at 2.82, 1 at 2.83 and 1 at 2.92 Å) and 9 Zr at 3.42 to 3.74 Å", "Zr2": "4 Fe (2 at 2.74, 1 at 2.75 and 1 at 3.10 Å), 3 As (2 at 2.81 and 1 at 2.93 Å) and 9 Zr at 3.33 to 3.74 Å", "Fe": "2 As at 2.46 Å and 7 Zr at 2.67 to 3.10 Å", "As": "2 Fe at 2.46 Å (97° apart) and 7 Zr at 2.81 to 2.93 Å"}, "shortest_distances_of_other_pairs_Å": {"Fe–Fe": 3.69}, "lowest_mixture_of_other_formulas": [{"formula": "Zr3As2", "space_group": "Pnma", "share_of_atoms": 0.625, "formation_energy_eV_per_atom": -1.201, "structure_is_from": "the Materials Project"}, {"formula": "ZrFe2", "space_group": "Fd-3m", "share_of_atoms": 0.375, "formation_energy_eV_per_atom": -0.199, "structure_is_from": "the Materials Project"}], "energy_above_that_mixture_meV_per_atom": 140}, "structure": {"cell": {"a": 5.426, "b": 3.691, "c": 7.712, "beta": 109.87}, "sites": [["Zr", "2e", 0.2033, 0.25, 0.4194], ["Zr", "2e", 0.7282, 0.25, 0.9362], ["Fe", "2e", 0.1208, 0.25, 0.7858], ["As", "2e", 0.631, 0.25, 0.2873]], "relaxed_in": "r²SCAN", "before_relaxation": {"source": "a calculated one from the Alexandria database", "space_group": "P2_1/m", "cell": {"a": 5.394, "b": 3.739, "c": 7.57, "beta": 109.9}, "sites": [["Zr", "2e", 0.1876, 0.25, 0.4074], ["Zr", "2e", 0.7412, 0.25, 0.9454], ["Fe", "2e", 0.1267, 0.25, 0.7852], ["As", "2e", 0.6291, 0.25, 0.2899]]}}, "notes_on_the_results": {"notes": ["Through its 4 As, Zr1 shares edges with 5 Zr, and corners with 14 Zr (Zr–As–Zr 75 to 153°). Through its 3 As, Zr2 shares edges with 3 Zr, and corners with 12 Zr (Zr–As–Zr 75 to 153°). That count leaves out Fe.", "The formation energy is relative to ω-Zr (lower in r²SCAN than its usual form), ferromagnetic bcc Fe and black As (not its usual form)."]}, "run_times": {"relaxation_and_ground_state": ["The learned potential PET-OMat, first guess at the structure, which DFT may not use (8 atoms): 10 s on 4 vCPUs (AMD EPYC).", "r²SCAN single point, 10 runs (8 atoms): from 14 s (240 k-points, light settings) to 53 s (200 k-points, spin-polarised, light settings) on 4 vCPUs (Intel Xeon), summing to 5.1 min.", "r²SCAN single point, 17 runs (spin-polarised): from 6 s (8 atoms, 270 k-points, light settings) to 46 s (32 atoms, 168 k-points) on 16 vCPUs, summing to 5.5 min.", "r²SCAN relaxation, 4 runs (spin-polarised): from 16 s (8 atoms, 270 k-points, 6 steps) to 54 s (32 atoms, 60 k-points, 5 steps) on 16 vCPUs, summing to 2.1 min.", "r²SCAN single point (8 atoms, 200 k-points, spin-polarised, light settings): 54 s on 4 vCPUs (Intel Xeon).", "r²SCAN single point, 2 runs (8 atoms, 240 k-points, spin-polarised, light settings): 13 to 18 s each on 16 vCPUs.", "r²SCAN single point with band energies (8 atoms, 672 k-points, bands at 416 k-points, spin-polarised): 59 s on 16 vCPUs (Intel Xeon).", "Together these used 2.8 vCPU-hours."]}}